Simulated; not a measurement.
{"formula": "Ba2ScRuO6", "space_group": "Fm-3m", "property": "dielectric response", "method": {"name": "r²SCAN finite displacements for the vibrations and the Born charges, by forces and Berry phases, and HSE06 perturbation theory for the electronic permittivity, at 0 K, in its magnetic order and averaged over that order's domains", "program": "dft", "known_error": "In our tests of this method on magnetic insulators in which HSE06 gave a value, most of them with a U, the electronic permittivity was typically 5% from the measured one (12 crystals, whose mean errors reached 10%), and the static one typically 7% (15, many measured at room temperature, whose mean errors reached 21%), but no tested crystal had a moment on a 4d or 5d metal."}, "notes": ["Perturbation theory here doesn't take r²SCAN with spin, so the electronic permittivity is HSE06's, on the same structure.", "The indices and the reflectance, at normal incidence, hold well below the gap and above the vibrations, and the polarisability is by Clausius and Mossotti's relation.", "Tensors have x along a and y in the plane of a and b, and a Born tensor is that of the atom at its site's listed position, with a row for each direction of the field.", "The listed frequencies are harmonic, at Γ and transverse, with each degenerate set given once. Stability away from Γ wasn't calculated.", "The remaining notes are on the crystal's structure and ground state.", "r²SCAN can choose the wrong magnetic order, or give one to a crystal that really has none."], "caution": "Some of these results are doubtful; see the notes after them.", "values": {"static_permittivity": 30.3, "electronic_permittivity": 5.43, "ionic_permittivity": 24.9, "refractive_index": 2.33, "principal_refractive_indices": [2.331, 2.331, 2.331], "birefringence": 0.0, "reflectance_below_the_gap": 0.16, "electronic_polarisability_Å3_per_formula_unit": 19.2, "static_permittivity_tensor": [[30.3, 0, 0], [0, 30.3, 0], [0, 0, 30.3]], "electronic_permittivity_tensor": [[5.43, 0, 0], [0, 5.43, 0], [0, 0, 5.43]], "born_charges_e": [{"site": "Ba", "mean": 2.74}, {"site": "Sc", "mean": 5.96}, {"site": "Ru", "mean": 6.1}, {"site": "O", "mean": -2.92, "tensor": [[-5.02, 0, 0], [0, -1.87, 0], [0, 0, -1.87]]}], "infrared_active_frequencies_cm-1": [145, 258, 368, 511], "permittivity_that_each_adds": [5.62, 15.9, 1.01, 2.38], "other_optical_frequencies_cm-1": [122, 146, 290, 388, 513, 757], "highest_polar_longitudinal_frequency_cm-1": 717}, "structure": {"cell": {"a": 8.138}, "sites": [["Ba", "8c", 0.25, 0.25, 0.25], ["Sc", "4a", 0, 0, 0], ["Ru", "4b", 0.5, 0.5, 0.5], ["O", "24e", 0.2587, 0, 0]], "relaxed_in": "r²SCAN", "starting_structure": "a calculated one from the Alexandria database"}, "ground_state": {"method": "r²SCAN", "program": "dft", "energy_above_hull_meV_per_atom": 0, "magnetic_order": "antiferromagnetic"}, "notes_on_the_results": {"notes": ["Of the 24.9 that the ions add to the mean permittivity, 15.9 comes from the vibration at 258 cm⁻¹ (kinetic energy 68% Sc and 31% O), 5.62 from that at 145 cm⁻¹ (47% Ba, 24% Ru and 23% O) and 2.38 from that at 511 cm⁻¹ (93% O). The polar vibrations' mean frequency, weighted by what each adds and taken over inverse squares, is 218 cm⁻¹.", "The lowest optical vibration's kinetic energy is 100% Ba, and the highest one's 100% O.", "Where the gap without exact exchange is narrow or closed, as it is here, HSE06's electronic permittivity can be far off.", "Whether it has a gap depends on its magnetic state, since it is a metal in at least one other that was tried.", "The structure's symmetry forbids piezoelectricity.", "For comparison, the crystal was relaxed again and calculated wholly in PBEsol, with a U of 3.5 eV on Ru. Its volume there is 2.0% smaller. Its gap on the k-mesh is then 0.73 eV. That gives a mean electronic permittivity of 7.07 and a static one of 30.9, with the lowest vibration at 117 cm⁻¹. That relaxation, and any run in PBEsol with phonons or Berry phases, count in this record's times, but not in its values.", "The remaining notes are on the crystal's structure and ground state.", "Without a U, the gap in r²SCAN of a compound with moments on an open d shell can be several times too narrow.", "The ground state leaves out spin–orbit coupling, which is strong on Ru, and can change or remove the moments, and with them the order and any gap."]}, "run_times": {"this_property": ["r²SCAN finite-difference Γ-point phonons with their ground state (20 atoms, 96 k-points, spin-polarised): 1.9 min on 16 vCPUs (AMD EPYC).", "r²SCAN single point with Berry-phase polarisation, 13 runs (20 atoms, 245 k-points, spin-polarised): 7 to 54 s each on 16 vCPUs (AMD EPYC), summing to 5.5 min.", "HSE06 single point (20 atoms, 36 k-points, spin-polarised): 18 s on 16 vCPUs (AMD EPYC).", "HSE06 DFPT permittivity and Born charges with their ground state (20 atoms, 36 k-points, further k-points of its own for the field's response, spin-polarised): 3.4 min on 32 vCPUs (AMD EPYC).", "PBEsol+U single point, 3 runs (20 atoms, spin-polarised): from 10 s (36 k-points) to 32 s (256 k-points) on 4 vCPUs (AMD EPYC), summing to 69 s.", "PBEsol+U relaxation (20 atoms, 64 k-points, spin-polarised, 5 steps): 12 s on 16 vCPUs (AMD EPYC).", "PBEsol+U single point with band energies, 2 runs (20 atoms, 150 k-points, spin-polarised): 15 s (bands at 19 k-points) and 20 s (bands at 80 k-points) on 16 vCPUs (AMD EPYC).", "PBEsol+U single point with band energies (20 atoms, 150 k-points, bands at 6 k-points, spin-polarised): 28 s on 4 vCPUs (AMD EPYC).", "PBEsol+U DFPT Γ-point phonons, permittivity and Born charges with their ground state (20 atoms, 96 k-points, further k-points of its own for the field's response, spin-polarised): 2.4 min on 16 vCPUs (AMD EPYC).", "Together these used 4.8 vCPU-hours."]}}